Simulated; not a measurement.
{"material": "amorphous SiO₂/largely crystalline HfO₂ with an oxide layer of 50% In and 50% Mo", "family": "dipole layers between amorphous silica and largely crystalline hafnia", "design": {"dopant": "Mo", "codopant": "In", "share": 50}, "added_cations_1e14_per_cm2": {"In": 3.63, "Mo": 3.63}, "method": "Learned potentials made this structure. NEP89 quenched the two films, and PET-MAD relaxed them, and then, with every mass set to 25 u, melted the middle of the stack at 5000 K, held it at 3200 K for 4.5 ps, cooled it to 1400 K in 9 ps and then to 100 K, and relaxed it. r²SCAN at 500 eV (PAW, Γ point, dipole correction) then relaxed it for up to 12 steps, towards 0.12 eV/Å. Atoms tagged 0 stayed where the potentials put them, and those tagged 2 moved as one body. The undoped stacks' and crystalline oxides' values were calculated beforehand in the DFT code, with the same PAW files. A threshold shift is the vacuum step of a blank, which is the same stack with a layer of HfO₂, less this stack's.", "check_against_measurements": "This method missed its check: for six elements, differences between mean shifts were 0.32 V off, where 0.25 was allowed and predicting no change gives 0.44. That supports a large change's direction, and not its size. The other quantities are unchecked. No measured shift was compared for In. No measured shift was compared for Mo.", "limits": "There is no silicon channel, gate metal or fixed charge, and the layer was put at the interface by hand. The potentials have no explicit long-range electrostatics. PET-MAD's energies favour large dipoles more than r²SCAN's do, so it probably exaggerates differences between layers. The slab's free faces can set its gap. The melt's height is fixed by an assumed volume for each oxide, which the added thickness mostly repeats.", "note": "This is one small glass. Its step scatters from glass to glass by 0.6 to 1.2 V, depending on the layer, so only the mean of many is a prediction. A state's shares are as the DFT code divides it among the atoms, and another division would give other shares.", "zero_of_the_shifts": "The blank only adds HfO₂ to HfO₂, which should shift nothing, yet its vacuum step lies 0.26 ± 0.05 V from that of the stack with no layer, for an unknown cause. So the zero of these shifts is unsure by about that much, and those from the blank were mostly more negative than the measured ones. This layer's mean shift is negative from the blank and positive from the stack with no layer, so the calculation doesn't show which way it moves a threshold.", "threshold_shift_of_all_cells_V": {"mean": -0.236, "standard_error": 0.079, "cells": 126, "mean_from_the_stack_with_no_layer": 0.022}, "r2SCAN": {"vacuum_step_hafnia_less_silica_eV": -1.681, "slab_gap_eV": 1.931, "highest_filled_state_shares": {"O": 0.93, "Si": 0.0, "Hf": 0.05, "In": 0.01, "Mo": 0.01}, "lowest_empty_state_shares": {"O": 0.37, "Si": 0.0, "Hf": 0.05, "In": 0.0, "Mo": 0.57}, "threshold_shift_V": 0.062, "largest_force_left_eV_per_angstrom": 0.109, "dopants": {"In": {"effective_coordination_number": 4.77, "oxygen_bond_angstrom": 2.13, "share_of_its_oxygens_on_Si": 0.17, "share_of_its_oxygens_on_Hf": 0.56}, "Mo": {"effective_coordination_number": 4.48, "oxygen_bond_angstrom": 1.815, "share_of_its_oxygens_on_Si": 0.16, "share_of_its_oxygens_on_Hf": 0.47}}, "Si_O_Si_bridges": 45, "oxygens_on_one_Si": 6, "O_O_bonds": 0}, "structure_from_the_learned_potentials": {"cell_angstrom": [10.5, 10.5, 30.0], "elements": "O O O O O O Si Si O Si Si O Si Si O O O Si O O O O O Si O Si O O O O O O Si O O Si Si Si O Si O O O O Si O O O Si O O Si Si Si O Si O O O Si O Si O O O Si O O O Si O O O Hf O Hf O O Hf O O O O O Hf Hf O O O O O O Hf O Hf O O O O Hf O O O O O O Hf Hf Hf Hf O O Hf O O O Hf Hf O O O Hf O O O Hf Hf Hf O Hf O O O Hf Hf O O Hf O O O O O Hf In Mo O O O Mo O O In In O Mo O O O O O O O O O Mo O O In O", "tags": "01001011010111000000111110000110010111011001010100001110001000111111111121122112221212221211211211112221111212112222212221212222212112111211211111111111111111111111111111", "positions_angstrom": [[6.141, 8.973, 7.401], [10.015, 3.492, 11.951], [9.391, 1.949, 9.161], [10.166, 5.298, 6.355], [0.743, 7.741, 10.017], [6.963, 2.756, 8.514], [8.33, 3.194, 9.237], [2.205, 9.725, 12.824], [1.742, 6.793, 5.583], [4.142, 8.714, 10.64], [8.683, 5.002, 6.961], [8.864, 0.445, 11.264], [8.415, 3.574, 12.173], [3.521, 0.803, 14.647], [5.403, 3.307, 6.556], [3.148, 7.397, 7.76], [1.824, 9.548, 8.084], [3.17, 6.574, 6.355], [3.683, 3.306, 8.534], [4.172, 9.455, 9.151], [5.358, 9.118, 11.643], [7.865, 2.3, 12.973], [9.008, 6.452, 10.696], [3.229, 3.417, 10.046], [4.265, 7.162, 10.253], [0.199, 6.823, 6.106], [8.494, 9.266, 6.677], [4.538, 7.1, 5.627], [6.724, 8.22, 5.106], [3.604, 2.124, 10.94], [1.984, 3.41, 12.634], [7.877, 6.436, 6.74], [0.592, 8.653, 8.671], [1.602, 3.564, 10.108], [10.077, 9.801, 9.155], [9.033, 0.417, 9.663], [0.019, 6.849, 11.152], [6.432, 8.872, 12.837], [7.638, 0.006, 8.916], [7.699, 6.265, 11.652], [6.499, 1.342, 17.415], [3.407, 5.007, 6.607], [8.854, 4.558, 8.535], [1.002, 5.62, 11.469], [5.357, 8.448, 6.044], [7.96, 5.042, 12.715], [4.016, 9.436, 6.386], [3.44, 9.88, 13.884], [8.147, 7.855, 5.895], [7.968, 3.675, 6.276], [6.979, 1.038, 6.568], [7.304, 10.127, 7.389], [2.827, 2.056, 12.363], [5.035, 5.779, 10.0], [7.197, 10.239, 13.127], [4.506, 4.257, 7.523], [0.11, 7.644, 7.508], [5.345, 5.358, 8.436], [7.394, 7.637, 12.442], [3.329, 9.028, 7.835], [9.567, 7.525, 5.127], [6.842, 2.643, 6.904], [7.795, 3.491, 10.699], [6.95, 2.641, 21.002], [2.77, 8.931, 11.515], [8.438, 0.755, 12.829], [4.059, 4.671, 10.66], [9.595, 0.654, 13.87], [6.455, 5.91, 10.715], [0.968, 4.025, 11.542], [10.245, 7.408, 12.651], [1.858, 0.751, 12.338], [10.438, 3.648, 24.892], [3.429, 9.196, 19.469], [3.408, 7.873, 21.068], [10.436, 10.338, 23.367], [5.187, 9.22, 23.079], [7.002, 5.397, 21.178], [5.29, 6.832, 20.821], [5.186, 6.498, 22.88], [5.187, 3.968, 23.07], [6.934, 3.648, 24.89], [1.838, 4.874, 19.851], [8.686, 9.223, 23.074], [5.18, 1.52, 20.825], [6.936, 5.086, 23.36], [10.439, 6.454, 24.832], [10.434, 1.204, 24.844], [10.466, 2.604, 21.134], [1.686, 9.218, 23.075], [10.339, 5.432, 21.229], [3.316, 2.685, 20.74], [1.686, 7.746, 24.464], [3.708, 5.354, 21.221], [1.503, 2.908, 16.871], [8.687, 3.973, 23.078], [4.899, 0.632, 15.49], [2.344, 7.394, 18.772], [8.697, 5.48, 19.181], [6.924, 9.326, 19.505], [5.194, 1.247, 22.883], [8.686, 6.5, 22.877], [3.433, 8.894, 24.894], [6.917, 0.106, 21.175], [3.879, 1.953, 13.573], [3.469, 0.156, 21.202], [7.027, 4.108, 19.504], [1.686, 2.499, 24.468], [8.764, 6.828, 20.702], [5.186, 7.747, 24.467], [7.024, 7.952, 21.057], [1.24, 2.446, 18.929], [10.439, 5.084, 23.361], [3.437, 6.451, 24.836], [1.691, 6.495, 22.878], [10.435, 8.895, 24.891], [3.436, 10.332, 23.366], [10.226, 9.487, 19.088], [6.936, 6.454, 24.835], [6.937, 8.896, 24.892], [8.688, 1.253, 22.883], [1.588, 1.336, 20.678], [1.688, 3.966, 23.074], [0.111, 7.852, 20.454], [3.438, 3.645, 24.891], [3.437, 5.084, 23.361], [8.686, 7.75, 24.462], [5.188, 2.5, 24.465], [3.439, 1.203, 24.835], [8.706, 1.483, 20.819], [1.682, 1.246, 22.886], [5.255, 8.16, 19.293], [5.143, 0.196, 19.279], [6.937, 10.338, 23.368], [10.476, 4.036, 19.636], [8.55, 8.204, 19.082], [3.73, 9.74, 17.466], [8.687, 2.5, 24.469], [9.265, 8.595, 15.12], [10.312, 0.084, 21.122], [6.941, 1.206, 24.843], [7.422, 3.902, 17.391], [0.075, 4.394, 17.615], [1.746, 6.702, 20.701], [8.432, 1.993, 17.34], [10.39, 7.46, 14.518], [1.295, 7.389, 15.63], [1.67, 10.224, 19.421], [8.749, 2.874, 19.298], [5.933, 7.864, 16.082], [2.146, 1.207, 15.46], [5.226, 3.007, 19.332], [2.435, 6.223, 16.942], [8.817, 5.317, 16.893], [6.383, 9.192, 17.164], [4.796, 0.716, 17.322], [2.038, 4.475, 15.884], [1.024, 9.191, 13.768], [7.176, 6.679, 16.349], [4.402, 7.104, 16.455], [3.611, 1.966, 17.48], [3.287, 4.42, 17.991], [0.049, 9.699, 17.238], [5.831, 8.375, 14.312], [8.573, 0.296, 19.081], [3.768, 4.223, 19.647], [10.21, 1.971, 16.385], [5.278, 5.419, 19.309], [0.261, 0.061, 15.391], [9.608, 5.932, 15.054]]}, "structure_after_r2SCAN": {"cell_angstrom": [10.5, 10.5, 30.0], "elements": "O O O O O O Si Si O Si Si O Si Si O O O Si O O O O O Si O Si O O O O O O Si O O Si Si Si O Si O O O O Si O O O Si O O Si Si Si O Si O O O Si O Si O O O Si O O O Si O O O Hf O Hf O O Hf O O O O O Hf Hf O O O O O O Hf O Hf O O O O Hf O O O O O O Hf Hf Hf Hf O O Hf O O O Hf Hf O O O Hf O O O Hf Hf Hf O Hf O O O Hf Hf O O Hf O O O O O Hf In Mo O O O Mo O O In In O Mo O O O O O O O O O Mo O O In O", "tags": "01001011010111000000111110000110010111011001010100001110001000111111111121122112221212221211211211112221111212112222212221212222212112111211211111111111111111111111111111", "positions_angstrom": [[6.141, 8.973, 7.401], [10.156, 3.58, 11.945], [9.391, 1.949, 9.161], [10.166, 5.298, 6.355], [0.878, 7.767, 10.008], [6.963, 2.756, 8.514], [8.337, 3.192, 9.241], [2.578, 9.79, 12.878], [1.742, 6.793, 5.583], [4.298, 8.72, 10.622], [8.683, 5.002, 6.961], [8.996, 0.478, 11.272], [8.557, 3.603, 12.183], [4.043, 0.907, 14.573], [5.403, 3.307, 6.556], [3.148, 7.397, 7.76], [1.824, 9.548, 8.084], [3.17, 6.574, 6.355], [3.683, 3.306, 8.534], [4.172, 9.455, 9.151], [5.55, 9.12, 11.59], [8.124, 2.33, 13.054], [9.242, 6.42, 10.75], [3.326, 3.46, 10.061], [4.416, 7.168, 10.254], [0.199, 6.823, 6.106], [8.494, 9.266, 6.677], [4.538, 7.1, 5.627], [6.724, 8.22, 5.106], [3.705, 2.154, 10.923], [2.144, 3.447, 12.693], [7.877, 6.436, 6.74], [0.592, 8.653, 8.671], [1.713, 3.661, 10.171], [10.077, 9.801, 9.155], [9.045, 0.422, 9.662], [0.222, 6.918, 11.213], [6.645, 8.901, 12.776], [7.638, 0.006, 8.916], [7.869, 6.278, 11.61], [7.226, 1.372, 17.205], [3.407, 5.007, 6.607], [8.854, 4.558, 8.535], [1.211, 5.707, 11.615], [5.357, 8.448, 6.044], [8.074, 5.072, 12.701], [4.016, 9.436, 6.386], [3.902, 9.986, 13.812], [8.147, 7.855, 5.895], [7.968, 3.675, 6.276], [6.979, 1.038, 6.568], [7.304, 10.127, 7.389], [3.052, 2.141, 12.399], [5.171, 5.779, 10.007], [7.347, 10.296, 13.09], [4.506, 4.257, 7.523], [0.11, 7.644, 7.508], [5.345, 5.358, 8.436], [7.62, 7.703, 12.315], [3.329, 9.028, 7.835], [9.567, 7.525, 5.127], [6.842, 2.643, 6.904], [7.872, 3.451, 10.738], [7.744, 2.792, 20.953], [2.974, 8.953, 11.556], [8.633, 0.769, 12.856], [4.207, 4.674, 10.689], [9.779, 0.536, 13.907], [6.633, 5.92, 10.65], [1.126, 4.108, 11.618], [10.518, 7.624, 12.662], [2.128, 0.807, 12.482], [11.246, 3.824, 24.833], [4.2, 9.322, 19.402], [4.182, 8.025, 21.01], [11.244, 10.514, 23.308], [5.995, 9.396, 23.02], [7.812, 5.563, 21.136], [6.082, 6.989, 20.775], [5.994, 6.674, 22.821], [5.995, 4.144, 23.011], [7.742, 3.825, 24.83], [2.646, 4.973, 19.806], [9.494, 9.399, 23.015], [5.966, 1.65, 20.739], [7.744, 5.263, 23.301], [11.247, 6.63, 24.773], [11.242, 1.381, 24.784], [11.272, 2.763, 21.083], [2.494, 9.394, 23.016], [11.139, 5.592, 21.157], [4.093, 2.821, 20.638], [2.494, 7.922, 24.405], [4.492, 5.51, 21.158], [2.203, 2.95, 16.791], [9.495, 4.149, 23.019], [5.464, 0.774, 15.341], [3.098, 7.503, 18.719], [9.47, 5.642, 19.109], [7.691, 9.468, 19.432], [6.002, 1.423, 22.824], [9.494, 6.677, 22.818], [4.241, 9.07, 24.835], [7.702, 0.259, 21.106], [4.237, 2.083, 13.487], [4.272, 0.307, 21.137], [7.786, 4.256, 19.476], [2.494, 2.675, 24.409], [9.555, 6.99, 20.634], [5.994, 7.923, 24.408], [7.814, 8.113, 20.991], [1.978, 2.566, 18.85], [11.247, 5.261, 23.302], [4.245, 6.628, 24.777], [2.499, 6.671, 22.819], [11.243, 9.072, 24.832], [4.244, 10.508, 23.307], [10.998, 9.643, 19.038], [7.744, 6.631, 24.776], [7.745, 9.072, 24.833], [9.496, 1.429, 22.824], [2.383, 1.486, 20.609], [2.496, 4.142, 23.015], [0.902, 8.004, 20.394], [4.246, 3.822, 24.832], [4.245, 5.26, 23.302], [9.494, 7.927, 24.403], [5.996, 2.677, 24.406], [4.247, 1.38, 24.776], [9.498, 1.643, 20.769], [2.49, 1.422, 22.826], [6.027, 8.309, 19.258], [5.925, 0.346, 19.175], [7.745, 10.514, 23.308], [11.255, 4.186, 19.578], [9.334, 8.367, 19.029], [4.476, 9.849, 17.404], [9.495, 2.676, 24.41], [9.784, 8.521, 15.296], [11.093, 0.242, 21.051], [7.749, 1.382, 24.784], [8.144, 4.002, 17.396], [0.863, 4.579, 17.555], [2.532, 6.837, 20.632], [9.125, 2.096, 17.347], [10.887, 7.487, 14.52], [1.83, 7.337, 15.588], [2.452, 10.364, 19.366], [9.546, 3.033, 19.259], [6.566, 7.856, 16.024], [2.718, 1.269, 15.467], [6.014, 3.141, 19.271], [3.078, 6.267, 16.876], [9.535, 5.401, 16.842], [7.096, 9.184, 17.063], [5.507, 0.828, 17.178], [2.816, 4.482, 15.827], [1.465, 9.247, 13.886], [7.804, 6.652, 16.213], [5.066, 7.128, 16.54], [4.342, 2.088, 17.405], [4.138, 4.602, 17.924], [0.741, 9.866, 17.18], [6.192, 8.354, 14.284], [9.326, 0.47, 19.011], [4.548, 4.381, 19.58], [10.841, 2.128, 16.28], [6.072, 5.567, 19.274], [0.706, 0.205, 15.314], [10.185, 5.878, 14.915]]}, "run_times": ["melt and quench of 2 cells with the learned potential PET-MAD, 64 runs (170 atoms): 1,964 to 9,350 s each on 4 vCPUs (AMD EPYC, Intel Xeon).", "r²SCAN relaxation, 128 runs (170 atoms): 116 to 1,309 s each on 16 vCPUs (AMD EPYC, Intel Xeon).", "HSE06 single point, 4 runs (170 atoms): 805 to 995 s each on 16 vCPUs (Intel Xeon)."]}